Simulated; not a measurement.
{"formula": "CuTa4S8", "space_group": "P-1", "property": "one free layer's structure and bands, and the energy to peel it off the crystal", "method": {"name": "r²SCAN+rVV10", "program": "dft", "known_error": "In our tests its exfoliation energies lay within the wide scatter of measurements for three crystals and 35% under the one measurement for a fourth, and of gapless layers only graphene has been compared, whose work function it put 0.3 eV too low."}, "notes": ["The layer's values leave out spin–orbit coupling.", "The shortest contact between the crystal's layers is S–S.", "The layer was relaxed with about 14 Å of vacuum between its images, keeping its symmetry, and wasn't tested for distortions or unstable vibrations. Its cell is converged to about 0.3% by its stress, with any steps made between relaxations in fixed cells.", "The space group and the ground state are the bulk crystal's, as are the sizes of the errors in the later notes, though their warnings about the method hold for the layer too."], "values": {"exfoliation_energy_meV_per_Å2": 25.2, "exfoliation_energy_meV_per_atom": 37, "layer_band_gap_eV": 0.0, "layer_states_at_fermi_level_per_eV_per_atom": 0.4, "layer_work_function_eV": 6.0, "layer_magnetic_order": "none", "layer_thickness_between_outermost_nuclei_Å": 9.6, "layer_strain_when_freed_percent": 0.0, "layer_spacing_in_the_crystal_Å": 12.5, "shortest_contact_between_layers_Å": 3.49}, "structure": {"free_layer": {"layer_group_in_its_standard_setting": "p2_1/m11", "cell": {"a": 5.771, "b": 6.672, "gamma": 90.0}, "columns": ["element", "x", "y", "height_Å"], "atoms": [["Cu", 0.8356, 0.75, -0.453], ["Cu", 0.1644, 0.25, 0.453], ["Ta", 0.8274, 0.25, -3.244], ["Ta", 0.3448, 0.5042, -3.237], ["Ta", 0.3448, 0.9958, -3.237], ["Ta", 0.8285, 0.75, -3.234], ["Ta", 0.1715, 0.25, 3.234], ["Ta", 0.6552, 0.0042, 3.237], ["Ta", 0.6552, 0.4958, 3.237], ["Ta", 0.1726, 0.75, 3.244], ["S", 0.6714, 0.5006, -4.798], ["S", 0.6714, 0.9994, -4.798], ["S", 0.1653, 0.75, -4.761], ["S", 0.1688, 0.25, -4.728], ["S", 0.167, 0.25, -1.724], ["S", 0.1731, 0.75, -1.675], ["S", 0.6674, 0.0057, -1.638], ["S", 0.6674, 0.4943, -1.638], ["S", 0.3326, 0.5057, 1.638], ["S", 0.3326, 0.9943, 1.638], ["S", 0.8269, 0.25, 1.675], ["S", 0.833, 0.75, 1.724], ["S", 0.8312, 0.75, 4.728], ["S", 0.8347, 0.25, 4.761], ["S", 0.3286, 0.0006, 4.798], ["S", 0.3286, 0.4994, 4.798]], "relaxed_in": "r²SCAN+rVV10"}, "bulk_crystal": {"cell": {"a": 5.771, "b": 6.672, "c": 12.645, "alpha": 97.56, "beta": 94.48, "gamma": 90}, "sites": [["Cu", "2i", 0.1706, 0.2591, 0.0362], ["Ta", "2i", 0.216, 0.3146, 0.2589], ["Ta", "2i", 0.2173, 0.8149, 0.2597], ["Ta", "2i", 0.3, 0.4394, 0.7408], ["Ta", "2i", 0.2999, 0.9312, 0.7409], ["S", "2i", 0.0999, 0.655, 0.6191], ["S", "2i", 0.1038, 0.1555, 0.6216], ["S", "2i", 0.1434, 0.2155, 0.8621], ["S", "2i", 0.1502, 0.7165, 0.8662], ["S", "2i", 0.3553, 0.027, 0.1309], ["S", "2i", 0.3553, 0.5384, 0.1309], ["S", "2i", 0.3944, 0.0963, 0.3837], ["S", "2i", 0.3944, 0.5951, 0.3836]], "relaxed_in": "r²SCAN+rVV10", "starting_structure": "a guess, made by putting other elements into another crystal's structure, and relaxing or resizing it with learned potentials"}}, "ground_state": {"method": "r²SCAN+rVV10", "program": "dft", "energy_above_hull_meV_per_atom": 0, "magnetic_order": "none"}, "run_times": {"this_property": ["r²SCAN+rVV10 single point, 13 runs (26 atoms): from 17 s (90 k-points, cell with vacuum) to 2.4 min (540 k-points) on 16 vCPUs, summing to 19 min.", "r²SCAN+rVV10 relaxation in a fixed cell, 3 runs (26 atoms, 90 k-points, cell with vacuum): from 37 s (5 steps) to 77 s (6 steps) on 16 vCPUs, summing to 2.7 min.", "r²SCAN+rVV10 single point with band energies (26 atoms, 90 k-points, bands at 88 k-points, cell with vacuum): 42 s on 16 vCPUs (AMD EPYC).", "Together these used 6.0 vCPU-hours."]}}